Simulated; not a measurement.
{"formula": "SrCa2MgF8", "space_group": "P2/m", "property": "band gap", "method": {"name": "HSE06, without phonons or spin–orbit coupling, but for the values that name the coupling", "program": "dft"}, "notes": ["Coordinates of k are in the reciprocal axes of the conventional cell."], "structure": {"cell": {"a": 3.954, "b": 7.514, "c": 5.381, "beta": 94.02}, "sites": [["Sr", "1a", 0, 0, 0], ["Ca", "2l", 0.5, 0.2653, 0.5], ["Mg", "1b", 0, 0.5, 0], ["F", "2m", 0.4894, 0, 0.7348], ["F", "2n", 0.4453, 0.5, 0.2298], ["F", "4o", 0.0318, 0.2783, 0.7549]], "relaxed_in": "r²SCAN", "starting_structure": "a calculated one from the Alexandria database"}, "values": {"band_gap_eV": 8.86, "gap_type": "direct", "valence_top_at": "Γ", "conduction_bottom_at": "Γ", "least_direct_gap_eV": 8.86, "band_gap_with_spin_orbit_eV": 8.86}, "ground_state": {"method": "r²SCAN", "program": "dft", "energy_above_hull_meV_per_atom": 81, "band_gap_eV": 7.46, "magnetic_order": "none"}, "notes_on_the_results": {"notes": ["The valence bands are as high at the zone-boundary point k = (0.5, 0.5, 0), to within 0.01 eV.", "Spin–orbit coupling doesn't change the gap in r²SCAN on this structure, and so is taken not to change HSE06's."], "on_the_method": {"known_error": "In our tests on 19 halides to which it gave over 6 eV, HSE06 was 2 eV narrower than the measured gap on average."}}, "run_times": {"this_property": ["HSE06 single point with band energies (12 atoms, 45 k-points, bands at 7 k-points): 13 s on 16 vCPUs (AMD EPYC).", "r²SCAN+SOC single point with band energies (12 atoms, 60 k-points, with a search for the band edges over many further k-points): 14 s on 16 vCPUs (AMD EPYC).", "Together these used 7.2 vCPU-minutes.", "Of these, the runs added for a study of the band edges with spin–orbit coupling (methods run: r²SCAN+SOC) used 3.7 vCPU-minutes.", "A calculation may also rest on runs that weren't added for it."]}}